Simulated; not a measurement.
{"formula": "HfTiCSe", "space_group": "P-6m2", "property": "plasma frequency and Fermi velocity", "method": {"name": "r²SCAN", "program": "The DFT code and BoltzTraP2 26.3.1", "known_error": "In our tests on 28 metals, its plasma frequencies missed the measured ones by 13% in the median and were mostly too high, most of all in the magnets Fe and FeSn, at 1.7 and 2.6 times the measured."}, "notes": ["BoltzTraP2 interpolated the bands from 375 irreducible k-points. The sums over the Fermi surface are at 300 K, without spin–orbit coupling. The plasma frequency is Drude's, unscreened. All electrons are taken to have one mean free path λ, which isn't calculated. Correlations that make electrons heavier are left out."], "values": {"plasma_frequency_eV": 2.69, "rms_fermi_velocity_1e5_m_per_s": 4.2, "resistivity_times_mean_free_path_1e-16_ohm_m2": 33.9, "lowest_plasma_frequency_eV": 2.27, "highest_plasma_frequency_eV": 2.88, "resistivity_times_mean_free_path_along_best_axis_1e-16_ohm_m2": 28.7, "resistivity_times_mean_free_path_along_worst_axis_1e-16_ohm_m2": 53.0}, "structure": {"cell": {"a": 3.361, "c": 12.006}, "sites": [["Hf", "2g", 0, 0, 0.3374], ["Ti", "2h", "1/3", "2/3", 0.1494], ["C", "2i", "2/3", "1/3", 0.2391], ["Se", "1a", 0, 0, 0], ["Se", "1d", "1/3", "2/3", 0.5]], "relaxed_in": "r²SCAN", "starting_structure": "a calculated one from the Open Quantum Materials Database"}, "ground_state": {"method": "r²SCAN", "program": "dft", "energy_above_hull_meV_per_atom": 15, "magnetic_order": "none"}, "notes_on_the_results": {"notes": ["The plasma frequency is 2.88 eV in the ab plane and 2.27 along c, with a root mean square of 2.69. On their own k-mesh, these sums have 0.23 states per eV and atom at the Fermi level.", "The resistivity times λ is 28.7 × 10⁻¹⁶ Ω m² in the ab plane and 53.0 along c, with a harmonic mean of 33.9."]}, "run_times": {"this_property": ["r²SCAN single point with band energies, 2 runs (8 atoms, 576 k-points): 29 s (bands at 168 k-points) and 38 s (bands at 72 k-points) on 4 vCPUs (Intel Xeon).", "r²SCAN single point with band energies, 3 runs (8 atoms, 576 k-points): from 22 s (bands at 375 k-points) to 25 s (bands at 320 k-points) on 16 vCPUs (Intel Xeon), summing to 69 s.", "BoltzTraP2, band interpolation and Boltzmann transport, 3 runs (8 atoms, 5 bands): from 3 s (72 irreducible k-points) to 7 s (375 irreducible k-points) on 4 vCPUs (AMD EPYC), summing to 13 s.", "Together these used 24 vCPU-minutes."]}}